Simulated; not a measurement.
{"what": "Modifying a surface, as before an etch: added H, on bare Al(111)", "coverage": "9 H atoms in the cell, which is 10.9 per nm², or 3/4 for each (1×1) cell of the unreconstructed face", "series": "The coverage changes, through 1, 3, 4, 6, 9, 12, 18 and 24 in the cell.", "method": "Plane-wave PAW DFT in our DFT code, with a smooth cutoff centred on 570 eV, a shifted 4×4 mesh, a dipole correction, and Gaussian smearing of 0.2 eV, extrapolated to zero. Slabs and gases were relaxed in r²SCAN+rVV10. RPBE and rev-vdW-DF2 are single points on the r²SCAN+rVV10 structures and lattice, and of those only rev-vdW-DF2 has dispersion. The cell keeps the untreated lattice, so a modified layer can be strained. Energies have no zero-point, thermal or spin–orbit terms, and none is a barrier. Each slab's energy had a search for lower electronic states, spin-polarised ones included. Each gas is the lowest of a few shapes, in each functional's own lowest spin, which needn't be the measured ground state.", "starting_surface": "Al₆₀, over 82.7 Å². The slab was cut from the bulk crystal, with 5 atomic layers. The lowest 2 are held at the bulk's places.", "search": "Basin hopping with short anneals, on the learned potentials PET-MAD-XS and PET-MAD-S (1.6), which have no spin, tried 11,257 structures, with the added atoms on the surface, in its bonds and beneath it. From the lowest, 400 more were tried on another learned potential. In at least one round the lowest there didn't count, as part of its layer had come off or stood too high. The lowest structures at a lower coverage (repeated at other sites) and with other added elements were also tried here, first on a learned potential. The surface's own atoms could move, but none was added or lost. A structure didn't count if a molecule had come off (but for a hydride that hydrogen bonds hold), if two like added atoms had bonded, if one lay among the held atoms, or if it stood over 6 Å above the starting top. DFT calculated 21 of them and relaxed 13, with PET-MAD-S choosing the optimiser's steps. DFT ranked them without spin, apart from the few that had a search for lower states. The lowest in this cell needn't be the real surface's form, nor one that it can reach.", "known_errors": "This kind's check against measurements passed for structures, and missed for energies and levels. In r²SCAN+rVV10, 25 bond lengths of adatoms on metals, Si and Ge were off by a mean 1.3% (0.03 Å), and the commonest site was right in all 30 layers, though for I on Ni(100) the lowest structure was a rebuilt one, and not the measured overlayer. It overbound H, O, Cl and I on metals by a mean 12% of the bond to the free atom (0.41 eV in 14 cases, against a mark of 8%), and by 28% in the four with a halogen. On those 14, rev-vdW-DF2 erred by 12% and RPBE by 5%. They take the lowest calculated coverage, which can be below the measured one. In r²SCAN+rVV10, eight changes of a work function, ionisation energy or electron affinity were off by a mean 38% (0.51 eV, against a mark of 25%), and 11 of 12 measured signs were right. The largest error was 87% (2.6 eV), for O on diamond, where the search found a rebuilt layer that the real surface needn't have. Against nine measured enthalpies of reactions among main-group gases, the bare electronic energies were off by a mean 2% (0.16 eV) in r²SCAN+rVV10, 8% in RPBE, 5% in rev-vdW-DF2 and 2% in HSE06. Against four of tungsten's fluorides, which also lack spin–orbit coupling, r²SCAN+rVV10 overbound by a mean 7% (0.9 eV). Removal energies haven't been checked against measurements, and aren't etch rates. They can jump by several eV between coverages, with how well the hole heals. Of about 1,600 whose remaining atoms another calculation also reached, a fifth were over 10% lower with the rest in its lowest known form. RPBE's removal energies can be far below the others'. In one test each on Si, TiN and HfO₂, relaxing the slabs in RPBE at its own volume raised them by 1, 5 and 19% (up to 0.65 eV), which closed under a fifth of that difference. A second search, twice as hard and from another seed, ended over 0.05 eV a cell above or below the first in 3 of 78 plain overlayers, and in 33 of 76 rebuilt layers. Those 33 differed by a median 3% of the mean reaction energy (0.04 eV), and four by over 10%. On the same structures and one k-point, VASP differed from our DFT code by a mean 0.7% in both 173 reaction energies (0.01 eV) and 100 removal energies (0.03 eV). Lower structures can still have been missed. A rebuilt layer's shift of levels depends on the structure that its search ended in, which all the methods share. In 76 such layers a second search moved it by a mean 22% (0.24 eV) in r²SCAN+rVV10, and by up to 2 eV, with a change of sign. It moved 78 plain overlayers' shifts by a mean 4%, and seven of those by 0.05 to 0.5 eV.", "lowest_structure_in_r²SCAN+rVV10": "Back bonds broken in the cell: 8. Added atoms that lie beneath a neighbour: 3. Atoms other than H, N, O, S and halogens that lie over 1.2 Å from the starting places that they best match: 1 Al (up to 5.0 Å; 1 lifted by over 1.5 Å, and at most 2.5). New bonds among the surface's own atoms: 1 Al–Al.", "reaction_energies_eV (negative is downhill)": [{"reaction": "1/2 H₂(g) → H(surface)", "mean_from_the_starting_surface": {"r²SCAN+rVV10": 0.08, "RPBE": 0.21, "rev-vdW-DF2": 0.09}, "methods_on_its_sign": "they agree", "mean_from_6_to_9_in_the_cell": {"r²SCAN+rVV10": 0.05, "RPBE": 0.23, "rev-vdW-DF2": 0.11}}, {"reaction": "H(g) → H(surface)", "mean_from_the_starting_surface": {"r²SCAN+rVV10": -2.26, "RPBE": -2.08, "rev-vdW-DF2": -2.34}, "methods_on_its_sign": "they agree"}], "taking_off_an_atom": {"about": "The energy to take one atom of the surface into the gas, alone or with ligands from within 5 Å. PET-MAD-S ranked up to 12 unlike atoms that have enough within that reach, mostly with only their own and the nearest others, and DFT relaxed what the easiest of those left behind. That had no further search, so each value is an upper bound on its reaction's energy in this cell. A lone atom was taken from a modified site. Bonds and moves are net changes, since a like atom can drop into the hole. Only these products were tried.", "from_this_surface": [{"leaves_as": "AlH(g)", "its_unpaired_electrons_in_r²SCAN+rVV10": 0, "energy_eV": {"r²SCAN+rVV10": 3.2, "RPBE": 2.38, "rev-vdW-DF2": 2.64}, "methods_on_the_sign": "they agree", "bonds_cut": {"Al–H": 3, "Al–Al": 8}, "net_bonds_gained_by_the_rest": {"Al–H": 2}, "its_ligands": "It had 1 of its 1 ligand already.", "atoms_tried": 12, "largest_move_of_the_rest_Å": 0.68}, {"leaves_as": "AlH₃(g)", "its_unpaired_electrons_in_r²SCAN+rVV10": 0, "energy_eV": {"r²SCAN+rVV10": 1.69, "RPBE": 1.12, "rev-vdW-DF2": 1.54}, "methods_on_the_sign": "they agree", "bonds_cut": {"Al–H": 3, "Al–Al": 1}, "net_bonds_gained_by_the_rest": {"Al–H": 2}, "its_ligands": "It had 3 of its 3 ligands already.", "atoms_tried": 12, "largest_move_of_the_rest_Å": 1.74}], "from_the_starting_surface": [{"leaves_as": "Al(g)", "its_unpaired_electrons_in_r²SCAN+rVV10": 1, "energy_eV": {"r²SCAN+rVV10": 4.39, "RPBE": 3.73, "rev-vdW-DF2": 3.83}, "methods_on_the_sign": "they agree", "bonds_cut": {"Al–Al": 9}, "atoms_tried": 1, "largest_move_of_the_rest_Å": 0.04}]}, "the_modified_layer": {"about": "All in r²SCAN+rVV10, as means over each group. For the surface's own atoms, two numbers are the values before and after the modification. Bonds are judged by distance. A back bond joins two of the starting surface's atoms, other than H and terminal groups, and counts as broken once it's 25% longer or another atom has gone into it. ICOHP (more negative for a stronger covalent bond, and not a bond energy) and the bond order ICOBI come from our DFT code's own, still provisional projection, and compare only between bonds of the same elements. Bader's charges are left out where their basins are in doubt. Löwdin's depend on the projection, and show only trends.", "added_atoms": [{"atoms": "5 H, bonded to 2 Al", "height_over_those_Å": 0.9, "Bader_charge_e": -0.88, "Löwdin_charge_e": -0.13, "H–Al": {"length_Å": 1.78, "range_Å": [1.73, 1.83], "ICOHP_eV": -2.92, "ICOBI": 0.38}}, {"atoms": "3 H, bonded to 2 Al, with at least one of those over 0.6 Å above it", "height_over_those_Å": 0.59, "Bader_charge_e": -0.84, "Löwdin_charge_e": -0.17, "H–Al": {"length_Å": 1.758, "range_Å": [1.65, 1.87], "ICOHP_eV": -3.03, "ICOBI": 0.42}}, {"atoms": "1 H, bonded to 1 Al", "height_over_those_Å": 1.58, "Bader_charge_e": -0.72, "Löwdin_charge_e": -0.17, "H–Al": {"length_Å": 1.583, "ICOHP_eV": -5.39, "ICOBI": 0.88}}], "lowest_and_highest_added_atom_over_the_starting_top_Å": [0.73, 4.13], "mean_distance_to_the_nearest_like_added_atom_Å": {"H": 2.38}, "the_surface's_atoms": [{"atoms": "6 Al, bonded to 1 H of the added atoms", "rise_Å": -0.07, "Bader_charge_e": [0.01, 0.41], "change_of_Löwdin_charge_e": 0.07, "back_bonds_an_atom": {"before": 9.0, "kept": 8.5, "broken": 0.5, "new": {"Al": 0.2}}, "kept_back_bonds": {"to": "Al", "length_Å": [2.834, 2.824], "ICOHP_eV": [-1.95, -1.88], "ICOBI": [0.303, 0.282]}}, {"atoms": "2 Al, bonded to 2 H of the added atoms", "rise_Å": 0.05, "Bader_charge_e": [0.01, 0.83], "change_of_Löwdin_charge_e": 0.17, "back_bonds_an_atom": {"before": 9.0, "kept": 8.5, "broken": 0.5}, "kept_back_bonds": {"to": "Al", "length_Å": [2.834, 2.867], "ICOHP_eV": [-1.95, -1.68], "ICOBI": [0.303, 0.255]}}, {"atoms": "1 Al, bonded to 3 H of the added atoms", "rise_Å": -0.02, "Bader_charge_e": [0.01, 1.28], "change_of_Löwdin_charge_e": 0.27, "back_bonds_an_atom": {"before": 9.0, "kept": 8.0, "broken": 1.0}, "kept_back_bonds": {"to": "Al", "length_Å": [2.835, 2.874], "ICOHP_eV": [-1.94, -1.48], "ICOBI": [0.3, 0.217]}}, {"atoms": "1 lifted Al, bonded to 4 H of the added atoms", "rise_Å": 2.55, "Bader_charge_e": [0.01, 2.29], "change_of_Löwdin_charge_e": 0.63, "back_bonds_an_atom": {"before": 9.0, "kept": 1.0, "broken": 8.0, "new": {"Al": 1.0}}, "kept_back_bonds": {"to": "Al", "length_Å": [2.82, 3.027], "ICOHP_eV": [-2.21, -0.74], "ICOBI": [0.337, 0.148]}}], "broken_back_bonds_in_the_cell": 8}, "levels_eV": {"work_function_before_and_after": {"r²SCAN+rVV10": [4.19, 4.23], "RPBE": [4.02, 4.11], "rev-vdW-DF2": [4.24, 4.34]}, "its_change": {"r²SCAN+rVV10": 0.04, "RPBE": 0.09, "rev-vdW-DF2": 0.1}}, "other_structures": {"others_that_r²SCAN+rVV10_relaxed_to_within_0.01_to_0.2_eV_a_cell": 6, "some_with_other_sites_or_bonds (which needn't be the next lowest)": [{"r²SCAN+rVV10_energy_above_this_one_eV_a_cell": 1.21, "added_atoms": "9 H bonded to 3 Al, in an fcc hollow. Broken bonds of the surface's own: 0."}, {"r²SCAN+rVV10_energy_above_this_one_eV_a_cell": 1.32, "added_atoms": "9 H bonded to 2 Al. Broken bonds of the surface's own: 0."}]}, "structure": {"about": "Relaxed in r²SCAN+rVV10, in Cartesian Å, and without its 36 deepest atoms.", "cell": [[9.77, 0.0, 0.0], [-4.885, 8.461, 0.0], [0.0, 0.0, 29.0]], "added": ["H -0.12 8.45 15.42", "H 6.40 0.11 13.24", "H 4.16 1.34 13.14", "H -0.73 7.16 13.11", "H -3.11 7.02 12.35", "H 0.06 0.29 12.17", "H 4.92 5.37 12.16", "H 2.18 1.43 12.11", "H 2.45 6.92 12.02"], "others": ["Al 4.87 0.01 13.84", "Al 6.63 0.00 11.39", "Al 4.16 1.45 11.32", "Al 6.49 5.60 11.30", "Al -3.34 8.42 11.27", "Al -0.81 4.27 11.26", "Al -0.70 7.06 11.25", "Al -0.81 1.49 11.22", "Al 1.61 2.91 11.21", "Al 4.07 4.20 11.20", "Al 1.67 5.63 11.18", "Al 6.57 2.83 11.16", "Al 5.66 7.03 9.01", "Al 3.25 0.00 8.99", "Al 3.26 8.44 8.98", "Al 0.80 1.41 8.96", "Al 3.26 5.63 8.93", "Al 5.68 4.23 8.92", "Al 0.84 7.06 8.92", "Al -1.64 5.67 8.92", "Al 3.24 2.77 8.91", "Al 5.71 1.40 8.89", "Al -1.64 2.86 8.89", "Al 0.80 4.23 8.86"]}, "run_times": ["r²SCAN+rVV10 relaxation of the starting surface in our DFT code, with other functionals' single points (60 atoms): 284 s on 16 vCPUs (AMD EPYC).", "r²SCAN+rVV10 relaxations of a gas in our DFT code, with other functionals' single points, 5 runs (1 to 4 atoms): 29 to 1,196 s each on 8 vCPUs (AMD EPYC, AMD EPYC 9755).", "relaxations with the treatment undone, on the learned potential PET-MAD-S (1.6): 20 s on 32 vCPUs (Intel Xeon 6975P-C).", "r²SCAN+rVV10 relaxations of the surfaces that products leave behind, in our DFT code, with other functionals' single points, 3 runs (59 to 67 atoms): 225 to 520 s each on 32 vCPUs (AMD EPYC, AMD EPYC 9755, Intel Xeon).", "basin hopping on the learned potentials PET-MAD-XS and PET-MAD-S (1.6), 2 runs (69 atoms): 1,079 to 1,226 s each on 16 vCPUs (AMD EPYC).", "random changes to structures, with no calculation, 2 runs: 5 to 6 s each on 4 vCPUs (AMD EPYC).", "relaxations with a learned potential, and not DFT, 4 runs (69 atoms): 1 to 26 s each on one shared H100.", "r²SCAN+rVV10 relaxations of a coverage's candidates in our DFT code, with other functionals' single points, 2 runs (69 atoms): 414 to 1,274 s each on 32 vCPUs (AMD EPYC, Intel Xeon 6975P-C)."]}